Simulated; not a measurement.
{"formula": "Nb4Ru5In", "space_group": "P4/mmm", "property": "magnetic ground state among collinear orders", "method": {"name": "r²SCAN", "program": "dft", "known_error": "On metals with no moment on V to Ni or in an f shell in our tests, it told rightly whether a magnet has a net moment or is an antiferromagnet in 4 of 7, gave moments to 7 of 18 that have no magnetic order, and made weak magnets' moments several times too large. Its competing phases and elements may have used any of our builds. Put on one zero, their energies agreed within 0.13 meV per atom in nine of ten, but about one magnetic run in fifty ended in another state."}, "notes": ["The moments are spins alone, and a site's is that within a sphere whose radius is about 0.4 of its atom's shortest bond.", "A label such as Nb1 counts that element's sites, in the structure's order.", "The polarisation is averaged over about 0.1 eV."], "caution": "Some of these results are doubtful; see the notes after them.", "structure": {"cell": {"a": 3.193, "c": 15.657}, "sites": [["Nb", "2g", 0, 0, 0.0991], ["Nb", "2g", 0, 0, 0.2985], ["Ru", "1c", 0.5, 0.5, 0], ["Ru", "2h", 0.5, 0.5, 0.1972], ["Ru", "2h", 0.5, 0.5, 0.3905], ["In", "1b", 0, 0, 0.5]], "relaxed_in": "r²SCAN", "starting_structure": "a calculated one from the Alexandria database"}, "values": {"magnetic_order": "ferromagnetic", "kind_of_order_is_decided_in_this_method": false, "net_moment_μB_per_formula_unit": 1.36, "magnetisation_T": 0.099, "site_moments_μB": {"Nb1": 0.06, "Ru1": 0.38, "Ru2": 0.38, "Ru3": 0.06}, "spin_polarisation_at_fermi_level_percent": 45, "list_of_orders": [{"order": "parallel spins", "energy_meV_per_magnetic_atom": 0}, {"order": "spins opposed in none of the Ru1–Ru2 pairs at 3.09 Å, none of the Ru1–Ru1 pairs at 3.19 Å and all of the Ru2–Ru2 pairs at 9.48 Å", "energy_meV_per_magnetic_atom": 0.1}, {"order": "spins opposed in half of the Ru1–Ru2 pairs at 3.09 Å, none of the Ru1–Ru1 pairs at 3.19 Å and all of the Ru2–Ru2 pairs at 9.48 Å", "energy_meV_per_magnetic_atom": 4.9}, {"order": "spins opposed in all of the Ru1–Ru2 pairs at 3.09 Å, none of the Ru1–Ru1 pairs at 3.19 Å and none of the Ru2–Ru2 pairs at 9.48 Å", "energy_meV_per_magnetic_atom": 5.9}]}, "ground_state": {"method": "r²SCAN", "program": "dft", "energy_above_hull_meV_per_atom": 67}, "notes_on_the_results": {"notes": ["By their coarse meshes of k-points, the list's energies can be several meV off.", "The magnetic order is undecided, since the lowest states are too close to rank with confidence. One of them has opposed spins and no net moment, and the values are for another. DFT often gives a metal weak moments that the real one lacks, so this one's may not be real.", "This is the lowest state found from 15 collinear starts. The list's distances and energies, per magnetic atom, are from rougher runs with fewer k-points, on the structure relaxed from parallel spins. With the full k-points, and relaxed only where that promised a gain, the best other state lies within 0.1 meV per magnetic atom of it. The list leaves out further states, from +6.0 up. The atoms that count as magnetic here are 3/5 of the Ru.", "The ground state leaves out spin–orbit coupling, which is strong on Ru, and can change or remove the moments, and with them the order and any gap."]}}